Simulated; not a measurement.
{"formula": "Ni2SiO4", "space_group": "Fd-3m", "property": "infrared spectrum", "method": {"name": "PBEsol+U (U = 6.2 eV on Ni), from the harmonic vibrations at Γ and the Born charges", "program": "dft", "known_error": "In our tests of r²SCAN on 200 measured infrared and Raman lines of 41 crystals, half of the frequencies were within 1.6% and nine in ten within 7%, soft ones worst, but no intensity was compared with a measurement; none of those tests was in PBEsol+U."}, "notes": ["By symmetry, the optical modes are A1g + Eg + 3T2g, seen in Raman spectra alone; 4T1u, seen in infrared spectra alone; and 2A2u + 2Eu + T1g + 2T2u, seen in neither.", "The magnetic order has less symmetry than the atoms, and the modes are averaged over its domains, so any splitting that it causes is left out.", "The lines are at their harmonic, transverse frequencies. Stability away from Γ wasn't calculated. Only some are described one by one, mostly the strongest. Intensities are areas, averaged over directions and for a mole of the formula as it's written. A relative one has the largest as 100, and is null where symmetry forbids the line. Only the main shares of the kinetic energy are given. A line with no motion named may still stretch bonds.", "The remaining notes are on the crystal's structure and ground state.", "The measured crystal that matches it was made under high pressure, and may be only metastable at normal pressure.", "In our tests on oxides of divalent Mn or Ni, the gap in r²SCAN with a U was mostly too narrow, by up to 1.8 eV.", "r²SCAN+U can choose the wrong magnetic order, or give one to a crystal that really has none."], "structure": {"origin_choice": 2, "cell": {"a": 8.057}, "sites": [["Ni", "16c", 0, 0, 0], ["Si", "8b", 0.375, 0.375, 0.375], ["O", "32e", 0.2563, 0.2563, 0.2563]], "relaxed_in": "r²SCAN+U (U = 2.4 eV on Ni)", "starting_structure": "a measured one from the Crystallography Open Database"}, "values": {"infrared_active_lines": 4, "strongest_line_cm-1": 786, "its_intensity_km_per_mol": 3189, "total_intensity_km_per_mol": 4917, "highest_polar_longitudinal_frequency_cm-1": 920, "lines": [{"frequency_cm-1": 165, "symmetry": "T2u", "relative_intensity": null, "raman_active": false, "kinetic_energy": "Ni 92%"}, {"frequency_cm-1": 350, "symmetry": "T1u", "relative_intensity": 39, "raman_active": false, "kinetic_energy": "Ni 45%, O 44%", "motion": "stretches Ni–O"}, {"frequency_cm-1": 490, "symmetry": "T1u", "relative_intensity": 14, "raman_active": false, "kinetic_energy": "O 60%, Si 25%, Ni 15%", "motion": "bends SiO₄ groups"}, {"frequency_cm-1": 786, "symmetry": "T1u", "relative_intensity": 100, "raman_active": false, "kinetic_energy": "O 57%, Si 43%", "motion": "stretches Si–O antisymmetrically"}, {"frequency_cm-1": 816, "symmetry": "A1g", "relative_intensity": null, "raman_active": true, "kinetic_energy": "O 100%", "motion": "stretches Si–O symmetrically"}], "all_absorbing_lines_cm-1": [226, 350, 490, 786], "their_relative_intensities": [0, 39, 14, 100]}, "ground_state": {"method": "r²SCAN+U", "program": "dft", "energy_above_hull_meV_per_atom": 0, "magnetic_order": "antiferromagnetic"}, "notes_on_the_results": {"notes": ["Perturbation theory here doesn't take r²SCAN+U with spin, so the crystal was relaxed again in PBEsol+U, with a U of 6.2 eV on Ni. These results are for that crystal, and the structure that is given is the one from which it began. The new cell is 0.1% larger, and its gap on the k-mesh is 3.46 eV.", "The Born charges, as means over directions and each element's atoms, are 2.11 for Ni, 3.66 for Si and −1.97 for O. A flat surface's strongest phonon polariton, at which the permittivity is −1, lies at 894 cm⁻¹."]}, "run_times": {"this_property": ["PBEsol+U single point, 2 runs (28 atoms, spin-polarised): 25 s (36 k-points) and 85 s (150 k-points) on 4 vCPUs (AMD EPYC).", "PBEsol+U relaxation (28 atoms, 36 k-points, spin-polarised, 4 steps): 42 s on 16 vCPUs (Intel Xeon).", "PBEsol+U single point with band energies, 2 runs (28 atoms, 150 k-points, spin-polarised): 24 s (bands at 6 k-points) and 46 s (bands at 44 k-points) on 16 vCPUs (AMD EPYC).", "PBEsol+U DFPT Γ-point phonons, permittivity and Born charges with their ground state (28 atoms, 36 k-points, 144-point k-mesh for the field's response in a reduced basis, spin-polarised): 16 min on 16 vCPUs (AMD EPYC).", "Together these used 5.0 vCPU-hours."]}}